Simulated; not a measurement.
{"formula": "RbSrNbSe4", "space_group": "P2_1/m", "property": "band gap", "method": {"name": "HSE06, without phonons or spin–orbit coupling, but for the values that name the coupling", "program": "dft", "known_error": "In our tests on 150 semiconductors to which it gave 1 to 4 eV, HSE06 missed the measured gap by 0.3 eV on average, and was up to about 1 eV too narrow in ionic ones."}, "notes": ["HSE06's band edges were sought on its k-mesh, at points where the ground state's bands lie at or near their edges, and where its own levels pointed to a narrower gap. So a place that symmetry doesn't fix is usually taken from those bands, and is only rough.", "Coordinates of k are in the reciprocal axes of the conventional cell."], "values": {"band_gap_eV": 2.41, "gap_type": "indirect, but nearly direct", "valence_top_at": "near k = (0.35, 0, 0.23)", "conduction_bottom_at": "Γ", "least_direct_gap_eV": 2.43, "least_direct_gap_at": "Γ", "band_gap_with_spin_orbit_eV": 2.39}, "structure": {"cell": {"a": 7.142, "b": 7.143, "c": 9.336, "beta": 108.19}, "sites": [["Rb", "2e", 0.2263, 0.25, 0.4326], ["Sr", "2e", 0.2698, 0.25, 0.9506], ["Nb", "2e", 0.7087, 0.25, 0.8123], ["Se", "2e", 0.9031, 0.25, 0.0721], ["Se", "2e", 0.9102, 0.25, 0.6498], ["Se", "4f", 0.4867, 0.5112, 0.7659]], "relaxed_in": "r²SCAN+rVV10", "starting_structure": "a calculated one from the Alexandria database"}, "ground_state": {"method": "r²SCAN+rVV10", "program": "dft", "energy_above_hull_meV_per_atom": 15, "band_gap_eV": 1.9, "magnetic_order": "none"}, "notes_on_the_results": {"notes": ["The gap with spin–orbit coupling is HSE06's, less the 0.02 eV that the coupling takes from the gap in r²SCAN on this structure."]}, "run_times": {"this_property": ["HSE06 single point with band energies (14 atoms, 24 k-points, bands at 6 k-points): 47 s on 16 vCPUs (Intel Xeon).", "r²SCAN single point (14 atoms, 24 k-points): 30 s on 4 vCPUs (Intel Xeon).", "r²SCAN single point (14 atoms, 90 k-points): 12 s on 16 vCPUs (Intel Xeon).", "r²SCAN single point with band energies, 2 runs (14 atoms, 24 k-points): 14 s (bands at 30 k-points) and 36 s (bands at 76 k-points) on 16 vCPUs (Intel Xeon).", "r²SCAN single point with band energies, 2 runs (14 atoms, 24 k-points): 33 s (bands at 10 k-points) and 50 s (bands at 23 k-points) on 4 vCPUs (Intel Xeon).", "r²SCAN+SOC single point with band energies (14 atoms, 24 k-points, with a search for the band edges over many further k-points): 27 s on 16 vCPUs (Intel Xeon).", "Together these used 44 vCPU-minutes.", "Of these, the runs added for a study of the band edges with spin–orbit coupling (methods run: r²SCAN, r²SCAN+SOC) used 31 vCPU-minutes.", "A calculation may also rest on runs that weren't added for it."]}}